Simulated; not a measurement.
{"formula": "RbFeS2", "space_group": "Immm", "property": "surface energy and band edges", "of": {"face": "(0 1 0)", "termination": "S, with Rb2Fe2S2 at 1.76 Å beneath it as cut"}, "method": {"name": "r²SCAN+rVV10 on a slab, with HSE06 for the band edges that are marked so", "program": "dft", "known_error": "Magnets with a gap are untested, and on ten faces of other crystals ionisation energies were on average 0.8 eV too low in r²SCAN and 0.4 eV off in HSE06, and up to 1.7 and 1.1 too low."}, "notes": ["The slab was started in the crystal's magnetic order, and no other was tried at the face.", "The band edges are the crystal's own, and leave out the face's states in the gap.", "The moments are sizes, for each element's outermost atoms, however deep those lie. Each is within a sphere whose radius is about 0.4 of its atom's shortest bond, so a change in that bond at the face changes the value by that alone.", "The cut isn't flat, but goes round some atoms.", "The cut breaks 19.8 Rb–S (3.43 to 3.71 Å) bonds per nm², for the two new faces together.", "The slab's atoms weren't shaken in DFT, so any distortion that orders the orbitals at the face may have been missed. In our tests with a U on six faces whose ions have a choice of orbitals, shaking lowered two surface energies, by 12 and 23%.", "The slab is bare and stoichiometric. A learned potential (PET-OMat) chose its cut and starting positions, from which r²SCAN+rVV10 relaxed it, with its middle held. A reconstruction may have been missed.", "The remaining notes are on the crystal's structure and ground state.", "A real form can lie above another if it is made at high pressure or temperature. DFT can also misrank two forms, as r²SCAN puts rutile above anatase, and hcp Co above bcc.", "Without a U, the gap in r²SCAN+rVV10 of a compound with moments on an open d shell can be several times too narrow.", "r²SCAN+rVV10 can choose the wrong magnetic order, or give one to a crystal that really has none."], "structure": {"cell": {"a": 5.386, "b": 6.854, "c": 11.232}, "sites": [["Rb", "4i", 0, 0, 0.3282], ["Fe", "4e", 0.2492, 0, 0], ["S", "4g", 0, 0.257, 0], ["S", "4j", 0.5, 0, 0.1583]], "relaxed_in": "r²SCAN+rVV10", "starting_structure": "a calculated one from the Materials Project", "slab": {"atoms": 48, "thickness_A": 20.6, "surface_cell": {"a": 5.39, "b": 11.23, "gamma": 90.0}}}, "values": {"surface_energy_J_per_m2": 0.33, "ionisation_energy_eV": 5.13, "electron_affinity_eV": 3.85, "ionisation_energy_hse06_eV": 5.73, "electron_affinity_hse06_eV": 3.31, "gap_at_face_eV": 0.91, "filled_surface_states_above_valence_top_eV": 0.26, "empty_surface_states_below_conduction_bottom_eV": 0.12, "tensile_surface_stress_averaged_over_directions_N_per_m": -0.3, "outer_atoms_move_out_from_slab_middle_A": {"S": -0.09}, "moment_within_spheres_of_topmost_atoms_μB": {"Fe": 3.19}, "their_moment_within_spheres_in_the_crystal_μB": {"Fe": 3.21}}, "ground_state": {"method": "r²SCAN+rVV10", "program": "dft", "energy_above_hull_meV_per_atom": 8, "magnetic_order": "antiferromagnetic"}, "notes_on_the_results": {"notes": ["The remaining notes are on the crystal's structure and ground state.", "The crystal lies 8 meV per atom above another structure of this formula, one from the Materials Project in space group C2/c."]}, "run_times": {"this_property": ["The learned potential PET-OMat, first guess at the structure, which DFT may not use (8 atoms): 13 s on 4 vCPUs (Intel Xeon).", "The learned potential PET-OMat, screening and relaxations of candidate slabs, 3 runs (at most 96 atoms): from 37 s (1 face) to 2.7 min (12 faces) on 16 vCPUs, summing to 4.6 min.", "r²SCAN+rVV10 relaxation in a fixed cell, 5 runs (spin-polarised, cell with vacuum): from 24 s (32 atoms, 9 k-points, 2 steps) to 47 s (48 atoms, 6 k-points, 4 steps) on 16 vCPUs (AMD EPYC), summing to 3.2 min.", "r²SCAN+rVV10 single point, 6 runs (spin-polarised, cell with vacuum): from 15 s (24 atoms, 16 k-points) to 48 s (48 atoms, 8 k-points) on 16 vCPUs (AMD EPYC), summing to 2.6 min.", "r²SCAN+rVV10 single point, 4 runs (spin-polarised): from 16 s (8 atoms, 64 k-points) to 39 s (24 atoms, 6 k-points, cell with vacuum) on 4 vCPUs (AMD EPYC), summing to 96 s.", "r²SCAN+rVV10 single point with band energies, 2 runs (spin-polarised, cell with vacuum): 69 s (32 atoms, 12 k-points, bands at 22 k-points) and 1.8 min (48 atoms, 8 k-points, bands at 18 k-points) on 16 vCPUs (AMD EPYC).", "r²SCAN+rVV10 single point with band energies (8 atoms, 32 k-points, bands at 1 k-point, spin-polarised): 11 s on 4 vCPUs (AMD EPYC).", "HSE06 single point with band energies (8 atoms, 32 k-points, bands at 5 k-points, spin-polarised): 25 s on 16 vCPUs (AMD EPYC).", "HSE06 single point, 2 runs (6 k-points, spin-polarised, cell with vacuum): 77 s (24 atoms) and 2.6 min (32 atoms) on 16 vCPUs (AMD EPYC).", "Together these used 4.8 vCPU-hours.", "These runs were for 3 cuts of its faces together."]}}